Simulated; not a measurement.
{"formula": "Ag4HgGe2S7", "space_group": "Cc", "property": "surface energy and band edges", "of": {"face": "(1 1 -1)", "terminations": ["S, with Ag at 0.29 Å beneath it as cut", "S, with Ag at 0.08 Å beneath it as cut"]}, "method": {"name": "r²SCAN on a slab", "program": "dft"}, "notes": ["The cut breaks 7.8 Ag–S (2.48 to 2.72 Å) and 1.7 Hg–S (2.54 to 2.60 Å) bonds per nm², for the two new faces together.", "The slab's two sides differ, so its energy and stress are their means, and any pair of numbers is in the order of the terminations.", "The slab is bare and stoichiometric. A learned potential (PET-OMat) chose its cut.", "The values leave out spin–orbit coupling.", "The remaining notes are on the crystal's structure and ground state.", "r²SCAN puts Cu's and Ag's filled d levels too high, so such a compound's gap is typically 0.6 to 1.1 eV too narrow, and can close."], "caution": "Some of these results are doubtful; see the notes after them.", "structure": {"cell": {"a": 17.621, "b": 6.818, "c": 10.585, "beta": 92.79}, "sites": [["Ag", "4a", 0, 0.1067, 0], ["Ag", "4a", 0.0644, 0.2815, 0.3645], ["Ag", "4a", 0.2144, 0.3136, 0.0716], ["Ag", "4a", 0.2775, 0.1711, 0.4555], ["Hg", "4a", 0.4293, 0.1648, 0.186], ["Ge", "4a", 0.1385, 0.179, 0.7119], ["Ge", "4a", 0.3487, 0.3291, 0.7844], ["S", "4a", 0.0495, 0.3299, 0.8215], ["S", "4a", 0.1074, 0.1254, 0.1683], ["S", "4a", 0.1638, 0.3384, 0.5404], ["S", "4a", 0.2439, 0.1703, 0.8556], ["S", "4a", 0.3147, 0.3594, 0.2522], ["S", "4a", 0.3902, 0.1855, 0.6122], ["S", "4a", 0.4342, 0.2882, 0.9418]], "relaxed_in": "r²SCAN", "starting_structure": "a calculated one from the Materials Project", "slab": {"atoms": 84, "thickness_A": 16.5, "surface_cell": {"a": 9.45, "b": 12.59, "gamma": 103.5}}}, "values": {"mean_surface_energy_J_per_m2": null, "ionisation_energy_eV": null, "electron_affinity_eV": null}, "ground_state": {"method": "r²SCAN", "program": "dft", "energy_above_hull_meV_per_atom": 3, "magnetic_order": "none"}, "notes_on_the_results": {"notes": ["As cut, the slab has an electric field inside, from a polar cut or from charge that passes between its sides, and it wasn't relaxed. Another termination of this face needn't have one. Such a field tilts a slab's levels, and makes its energy depend on its thickness. So its figures are unreliable, and none is given as a value."], "on_the_method": {"known_error": "None applies, since it gives no value."}}, "run_times": {"this_property": ["The learned potential PET-OMat, first guess at the structure, which DFT may not use (28 atoms): 10 s on 4 vCPUs (AMD EPYC).", "The learned potential PET-OMat, screening and relaxations of candidate slabs, 7 runs: from 80 s (at most 128 atoms, 1 face) to 13 min (at most 128 atoms, 16 faces) on 16 vCPUs, summing to 32 min.", "r²SCAN single point, 45 runs: from 29 s (28 atoms, 54 k-points) to 16 min (168 atoms, 24 k-points, cell with vacuum) on 16 vCPUs (AMD EPYC), summing to 3.3 h.", "r²SCAN relaxation in a fixed cell, 4 runs (cell with vacuum): from 2.7 min (84 atoms, 4 k-points, 8 steps) to 13 min (140 atoms, 9 k-points, 11 steps) on 16 vCPUs (AMD EPYC), summing to 24 min.", "r²SCAN single point with band energies, 2 runs: 19 s (28 atoms, 30 k-points, bands at 1 k-point) and 15 min (140 atoms, 20 k-points, bands at 14 k-points, cell with vacuum) on 16 vCPUs (AMD EPYC).", "HSE06 single point with band energies (28 atoms, 30 k-points, bands at 3 k-points): 1.7 min on 32 vCPUs (AMD EPYC).", "HSE06 single point (84 atoms, 4 k-points, cell with vacuum): 3.6 h on 32 vCPUs (Intel Xeon).", "Together these used 186 vCPU-hours.", "These runs were for 12 cuts of its faces together."]}}